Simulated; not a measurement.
{"series": "Nb on Sn's site in different crystals", "what_changes": "the host, in order of its band gap", "about": "These values are gathered from the members' own records, and the series may have further members that aren't given here. A pair of members is compared in the methods that have both. The methods disagree on it if two put it in opposite orders, each by more than any stated margin, and it's otherwise too close to tell if one is within that margin. Signs are counted likewise. A percentage is null where the mean size is within the margin. Agreement between methods doesn't show that they're right.", "quantities": [{"quantity": "the donor level, at which it stops being positive, in eV below the conduction-band bottom", "methods_and_checks": ["Each member is one guest atom in a supercell at one k-point, corrected for the cell's size, and usually by a larger cell in r²SCAN, which in narrow gaps has four. With VASP its structures were searched for in PBEsol and relaxed in r²SCAN, with rVV10 where that is named. The hybrids HSE06 and DD-RSH-CAM, in our DFT code, start mainly from those and from each other's, and r²SCAN's levels are set against HSE06's band edges, so the three aren't independent. Spin–orbit coupling is left out. Where an element has several sites, members may be on different ones. A value that isn't settled is left out, and the members' own records have further doubts. On 104 measured levels r²SCAN was 14% of the gap off on average, which passed our mark. It missed on 3d metals on a site and in Ge. On 105 measured levels HSE06 was 13% of the gap off on average, which passed our mark. It missed on 3d metals on a site, on interstitials and in Ge. On 98 measured levels DD-RSH-CAM was 16% of the gap off on average, which passed our mark. It missed on 3d metals on a site, on interstitials, in Ge, on single acceptors, on interstitial hydrogen and on 3d metals. The tests of the method as it's run here weren't blind: the calculation, and our rules for which values count, were refined after results on those cases had been seen, though nothing was fitted to them. In earlier blind tests against measurement, all three passed our mark on hydrogen and missed it on single donors, and r²SCAN passed it on 3d metals and missed it on single acceptors. A level in the gap is never negative, so the tally of signs says nothing here."], "members": [{"member": "SnO (P4/nmm)", "note": "A hydrogen-like model gives it in each method.", "r²SCAN+rVV10": 0.01, "HSE06": 0.01, "DD-RSH-CAM": 0.01}, {"member": "SnO2 (P4_2/mnm)", "note": "A hydrogen-like model gives it in HSE06. It rests on a trapped carrier's orbital in r²SCAN.", "r²SCAN": 0.1, "HSE06": 0.03, "DD-RSH-CAM": 0.15}], "agreement": {"margin": 0.05, "all methods": {"on_each_member's_sign": {"agree": 0, "disagree": 0, "too_close_to_tell": 2}, "on_each_pair's_order": {"agree": 0, "disagree": 0, "too_close_to_tell": 1}}, "DD-RSH-CAM against HSE06": {"on_each_member's_sign": {"agree": 0, "disagree": 0, "too_close_to_tell": 2}, "on_each_pair's_order": {"agree": 0, "disagree": 0, "too_close_to_tell": 1}, "mean_difference": 0.06, "mean_absolute_difference_as_percent_of_the_mean_size": null, "mean_absolute_difference_in_changes_between_members_as_percent_of_their_mean_size": null}}}, {"quantity": "formation energy from the elements at 0 K, with the Fermi level in mid-gap, in eV", "methods_and_checks": ["The guest comes from its element at 0 K, and any atom that it replaces returns to its own, so no compound limits their chemical potentials. The Fermi level is in the middle of HSE06's gap, and each method has its own lowest charge there. The elements have r²SCAN's structures and magnetic orders in each method, but for weak moments and moves worth under 0.05 eV, and any change that r²SCAN found in a larger supercell is added in each. Unless it's noted otherwise, the r²SCAN and rev-vdW-DF2 values are VASP's, shifted by our DFT code's difference from it on single points in r²SCAN. The HSE06 value comes from the same code and supercells as its levels, with no dispersion forces. The rev-vdW-DF2 value comes from single points in VASP on r²SCAN's structures and spins, at each charge within 0.5 eV of the lowest in r²SCAN. HSE06's and rev-vdW-DF2's formation energies haven't been checked against measurements."], "members": [{"member": "SnO (P4/nmm)", "note": "The charge in mid-gap is +2 in r²SCAN+rVV10, +2 in HSE06, +1 in rev-vdW-DF2. HSE06's value rests on elemental Nb, and a hybrid is poorly suited to a metal with partly filled d bands.", "r²SCAN+rVV10": -0.08, "HSE06": -0.26, "rev-vdW-DF2": 0.14}, {"member": "SnO2 (P4_2/mnm)", "note": "HSE06's value rests on elemental Nb, and a hybrid is poorly suited to a metal with partly filled d bands.", "r²SCAN": -4.46, "HSE06": -4.48, "rev-vdW-DF2": -4.44}], "agreement": {"margin": 0.1, "all methods": {"on_each_member's_sign": {"agree": 1, "disagree": 1}, "on_each_pair's_order": {"agree": 1, "disagree": 0}}, "rev-vdW-DF2 against HSE06": {"on_each_member's_sign": {"agree": 1, "disagree": 1}, "on_each_pair's_order": {"agree": 1, "disagree": 0}, "mean_difference": 0.22, "mean_absolute_difference_as_percent_of_the_mean_size": 9.3, "mean_absolute_difference_in_changes_between_members_as_percent_of_their_mean_size": 8.5}}}]}